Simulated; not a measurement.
{"formula": "Cd5Te4Se", "space_group": "P3m1", "property": "piezoelectric response", "method": {"name": "r²SCAN+rVV10, from the Berry phases and stresses of strained cells, the Born charges and the vibrations at Γ, at 0 K, with the response to a field in r²SCAN", "program": "dft", "known_error": "In our tests of r²SCAN on three crystals like wurtzite, d₃₃ was 2 to 20% from the measured one, and a soft crystal's coefficients, or those whose electrons' and atoms' parts largely cancel, can be much further off."}, "notes": ["The coefficients are the independent ones of one domain, in Voigt's notation, with x along a and y in the plane of a and b. e is for a held strain, and d for a free crystal. Both change sign in the inverted crystal.", "The values leave out spin–orbit coupling.", "The remaining notes are on the crystal's structure and ground state.", "Without spin–orbit coupling, a narrow gap in r²SCAN+rVV10 of a compound of Sb, Te, Hg or Tl can be too wide as well as too narrow.", "With spin–orbit coupling a gap in r²SCAN+rVV10 is usually too narrow, so it needn't be nearer the real one than the gap without."], "caution": "Some of these results are doubtful; see the notes after them.", "structure": {"cell": {"a": 4.546, "c": 37.244}, "sites": [["Cd", "1a", 0, 0, 0], ["Cd", "1a", 0, 0, 0.1928], ["Cd", "1a", 0, 0, 0.3853], ["Cd", "1a", 0, 0, 0.5902], ["Cd", "1a", 0, 0, 0.795], ["Cd", "1b", "1/3", "2/3", 0.0901], ["Cd", "1b", "1/3", "2/3", 0.2829], ["Cd", "1b", "1/3", "2/3", 0.4877], ["Cd", "1b", "1/3", "2/3", 0.6926], ["Cd", "1b", "1/3", "2/3", 0.8973], ["Te", "1a", 0, 0, 0.1167], ["Te", "1a", 0, 0, 0.3096], ["Te", "1a", 0, 0, 0.5144], ["Te", "1a", 0, 0, 0.7192], ["Te", "1a", 0, 0, 0.9239], ["Te", "1b", "1/3", "2/3", 0.412], ["Te", "1b", "1/3", "2/3", 0.6168], ["Te", "1b", "1/3", "2/3", 0.8216], ["Se", "1b", "1/3", "2/3", 0.019], ["Se", "1b", "1/3", "2/3", 0.2118]], "relaxed_in": "r²SCAN+rVV10", "starting_structure": "a calculated one from the Alexandria database"}, "values": {"largest_longitudinal_e_C_per_m2": 0.18, "largest_longitudinal_d_pC_per_N": 4.6, "largest_shear_d_pC_per_N": 8.8, "size_of_hydrostatic_d_pC_per_N": 0.3, "largest_longitudinal_g_mV_m_per_N": 50.6, "largest_thickness_coupling_k2_percent": 0.5, "largest_shear_thickness_coupling_k2_percent": 1.2, "largest_clamped_film_e31f_C_per_m2": 0.18, "largest_harvesting_figure_GPa": 0.35, "e_C_per_m2": {"e15": 0.09, "e22": -0.04, "e31": 0.1, "e33": -0.18}, "d_pC_per_N": {"d15": 8.2, "d22": -1.7, "d31": 2.5, "d33": -4.6}, "elastic_constants_GPa": {"C11": 62.4, "C12": 37.5, "C13": 31.2, "C33": 73.4, "C44": 11.0, "C14": -0.4}}, "ground_state": {"method": "r²SCAN+rVV10", "program": "dft", "energy_above_hull_meV_per_atom": 14, "magnetic_order": "none"}, "notes_on_the_results": {"notes": ["The longitudinal e is largest in size along c, at −0.18 C/m². Of that, +0.68 comes from the electrons with the atoms held, and −0.86 from the atoms' shifts, to which the vibration at 142 cm⁻¹ (52% Te and 47% Cd, by kinetic energy) gives −0.69.", "A plate's most nearly longitudinal thickness vibration has a coupling k² of up to 0.5%, with the plate's normal along c. Along it, the static permittivity with the cell held is 10.6, and the stiffness against stretching is 73 GPa. A shear thickness vibration's k² is up to 1.2%, with the normal along (x, y, z) = (0.00, −0.54, 0.84). Its motion is along (x, y, z) = (0.00, 0.90, 0.44), with an e of 0.13 C/m² in size and a stiffness at zero field of 16.3 GPa. The static permittivity along that normal is 10.4.", "In a film that its substrate holds in the plane, the transverse coefficient e₃₁,f, which is the charge on its faces for a stretch in the plane, is up to 0.18 C/m² in size, with the film's normal along (x, y, z) = (0.03, 0.00, 1.00). With that normal, e₃₁,f is +0.18 C/m² for any stretch in the plane. Of the +0.18, −0.63 comes from the electrons with the atoms held, and +0.81 from the atoms' shifts, to which the vibration at 142 cm⁻¹ (52% Te and 47% Cd, by kinetic energy) gives +0.67. The harvesting figure e₃₁,f²/ε is up to 0.35 GPa, with the normal along (x, y, z) = (0.00, −0.92, 0.39), where the film's relative permittivity is 10.1.", "In size, the largest longitudinal d is 4.6 pC/N, along c. The largest voltage coefficient g of a plate with electrodes on its faces, which is d over the free crystal's permittivity, both along its normal, is 50.6 mV m/N, along (x, y, z) = (0.00, −0.90, 0.43). The largest shear coefficient of any cut is 8.8 pC/N in size, with the field along a, and the shear in a plane that contains the field. The hydrostatic coefficient, which is the polarisation that an equal pressure on all sides gives, is 0.3 pC/N in size. For a field along the polar axis, in whichever sense gives the larger result, the least of the three principal strain coefficients is −2.5 pC/N.", "The electrons' and the atoms' parts largely cancel, so e and the figures that follow from it are rough.", "The lowest vibration at Γ, at 12 cm⁻¹, is too near zero to tell whether the crystal would distort.", "The remaining notes are on the crystal's structure and ground state.", "The ground state's band edges weren't searched for again with spin–orbit coupling, so its gap with that may be too wide."]}, "run_times": {"this_property": ["r²SCAN+rVV10 finite-difference Γ-point phonons with their ground state (20 atoms, 64 k-points): 11 min on 16 vCPUs (AMD EPYC).", "r²SCAN DFPT permittivity and Born charges with their ground state (20 atoms, 64 k-points, 288-point k-mesh for the density and further k-points of its own for the field's response): 8.4 min on 16 vCPUs (AMD EPYC).", "r²SCAN+rVV10 single point with Berry-phase polarisation, 5 runs (20 atoms, 200 k-points): 5.2 to 9.5 min each on 16 vCPUs (AMD EPYC), summing to 38 min.", "Together these used 15 vCPU-hours."]}}